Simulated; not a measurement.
{"formula": "Cu2NiBS4", "space_group": "I-4", "property": "orbital make-up of the electronic states", "method": {"name": "r²SCAN, with Löwdin's projections of the states", "program": "our DFT code", "known_error": "In our tests on 61 crystals, our DFT code and VASP agreed within 0.05 eV on a centre and 1 point on a share nine times in ten, but another choice of orbitals often changes a share by 10 to 60% of itself, and typically moves a centre by 0.1 eV, or by 0.3 for an early metal's d and 0.7 for a metal's p."}, "notes": ["Our DFT code projects the states on free atoms' orbitals, made orthogonal by Löwdin's method, and our own script averages over energy, so counts and shares are approximate.", "A shell's centre is the mean energy of the middle 80% of its filled states, over all its element's atoms, and its marks are the means around their 10% and 90% points. Its count includes its share of the bonds, so a formally empty shell has one too.", "Energies are from the Fermi level, and states are counted down to −12 eV, or −17 for B 2p and S 3p. A shell may have gaps between its marks, so its centre is a mean and needn't be a level. Weight in a distant band can pull a mark far out, and the centre too.", "Densities of states are of both spins, and are converged to about 5%, except beside narrow peaks and in dips. Those at the Fermi level are averaged over about 0.1 eV, so beside a steep edge they take in its tail.", "The rest of the states lies in shells that aren't named, such as most elements' outer s, or in no orbital, as between the atoms. Most metals' empty p shells aren't projected on, so their neighbours' counts and shares take in part of that weight.", "The remaining notes are on the crystal's structure and ground state.", "A non-collinear magnetic order, of which none was calculated, may be lower.", "Without a U, r²SCAN can turn an insulating sulfide or selenide with moments into a metal, as r²SCAN did GaV₄S₈ in our tests, though most such metals had no gap in HSE06 either.", "r²SCAN can give a metal moments that are too large, or that the real one lacks, and can choose the wrong order."], "values": {"filled_shells": {"Cu 3d": {"electrons_per_atom": 9.6, "centre_eV": -2.39, "lower_mark_eV": -4.2, "upper_mark_eV": -1.0}, "Ni 3d": {"electrons_per_atom": 8.5, "centre_eV": -2.61, "lower_mark_eV": -4.8, "upper_mark_eV": -0.8}, "B 2p": {"electrons_per_atom": 2.3, "centre_eV": null, "lower_mark_eV": null, "upper_mark_eV": -2.6}, "S 3p": {"electrons_per_atom": 4.6, "centre_eV": -4.21, "lower_mark_eV": -6.9, "upper_mark_eV": -0.8}}, "states_at_the_fermi_level_per_eV_per_atom": 0.2, "mean_states_per_eV_per_atom_in_ranges_from_the_fermi_level": {"−1.5 to 0 eV": 0.78, "−0.3 to 0 eV": 0.55, "0 to 0.3 eV": 0.25, "0 to 1.5 eV": 0.25}, "shares_at_the_fermi_level_percent": {"S 3p": 46, "Ni 3d": 26, "Cu 3d": 22, "B 2p": 1, "the rest": 5}, "states_at_the_fermi_level_per_eV_per_atom_of_its_element": {"Cu 3d": 0.18, "Ni 3d": 0.43, "B 2p": 0.013, "S 3p": 0.19}}, "structure": {"cell": {"a": 5.02, "c": 9.869}, "sites": [["Cu", "2a", 0, 0, 0], ["Cu", "2c", 0, 0.5, 0.25], ["Ni", "2b", 0, 0, 0.5], ["B", "2d", 0, 0.5, 0.75], ["S", "8g", 0.217, 0.2749, 0.6354]], "relaxed_in": "r²SCAN", "starting_structure": "a calculated one from the Alexandria database"}, "ground_state": {"method": "r²SCAN", "program": "our DFT code", "energy_above_hull_meV_per_atom": 5, "magnetic_order": "antiferromagnetic"}, "notes_on_the_results": {"notes": ["Part of B 2p lies far down, among the s bands, which pull its lower mark down to −14.0 eV, and can pull its centre too, which comes out at −7.72 eV, so neither is given as a value.", "Within 1.5 eV of the Fermi level the density of states, per eV and atom and averaged over about 0.1 eV, is highest (1.22) at the lower end of that range. Within 1.5 eV of the Fermi level it is lowest (0.000) at the upper end of that range."]}, "run_times": {"this_property": ["Our DFT code, r²SCAN single point with density of states (16 atoms, 196 k-points, 1,183-point k-mesh for the density of states, spin-polarised): 1.7 min on 16 vCPUs (AMD EPYC)."]}}